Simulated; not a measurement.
{"formula": "Sc6ZnAs2", "space_group": "P-62m", "property": "relaxed structure and formation energy", "method": {"name": "r²SCAN", "program": "dft", "known_error": "On compounds other than oxides and halides in our tests, it missed measured formation enthalpies by 0.06 eV per atom and volumes by 1.6% on average. Its competing phases and elements may have used any of our builds. Put on one zero, their energies agreed within 0.13 meV per atom in nine of ten, but about one magnetic run in fifty ended in another state."}, "notes": ["A learned potential took the relaxation's first steps, and DFT finished it. No distortion of lower symmetry was looked for, except any that an order of spins or orbitals brings, so the crystal may be unstable against one.", "The hull is built from a list of measured and predicted phases of these elements, in the same method. Most of those were relaxed by a learned potential and then loosely by DFT, which in a few left the potential's cell as it was.", "In our tests the cohesive energies of 22 transition metals missed by 0.4 eV per atom on average, and a compound carries its elements' errors in proportion.", "The states at the Fermi level are averaged over about 0.1 eV.", "A label such as Sc1 counts that element's sites, in the structure's order.", "The formation energy is relative to hcp Sc (ferromagnetic in r²SCAN, unlike the real metal; the moments lower that metal by about 40 meV per Sc atom), hcp Zn and black As (not its usual form).", "Our list of phases has no other structure of this formula, so none was compared.", "r²SCAN can give a metal moments that are too large, or that the real one lacks, and can choose the wrong order."], "values": {"formation_energy_eV_per_atom": -0.806, "energy_above_hull_meV_per_atom": 30, "cohesive_energy_eV_per_atom": 4.29, "band_gap_eV": 0.0, "states_at_fermi_level_per_eV_per_atom": 0.44, "unenhanced_sommerfeld_coefficient_mJ_per_K2_per_mol_of_atoms": 1.04, "density_g_per_cm3": 4.35, "volume_Å3_per_atom": 20.58, "magnetic_order": "ferromagnetic", "kind_of_order_is_decided_in_this_method": true, "net_moment_μB_per_formula_unit": 6.23, "dimensions_of_bonding": 3, "is_polar": false, "nearest_neighbours_Å": {"Sc–Zn": 2.71, "Sc–As": 2.79}, "neighbours": {"Sc1": "4 As at 2.97 Å, 1 Zn at 3.03 Å and 6 Sc (2 at 3.16 and 4 at 3.31 Å)", "Sc2": "2 Zn at 2.71 Å, 2 As at 2.79 Å and 8 Sc (2 at 3.16, 2 at 3.19 and 4 at 3.31 Å)", "Zn": "9 Sc (6 at 2.71 and 3 at 3.03 Å) [tricapped trigonal prism]", "As": "9 Sc (3 at 2.79 and 6 at 2.97 Å)"}, "shortest_distances_of_other_pairs_Å": {"Zn–Zn": 3.98}, "lowest_mixture_of_other_formulas": [{"formula": "Sc7As3", "space_group": "I4/mcm", "share_of_atoms": 0.37, "formation_energy_eV_per_atom": -0.996, "structure_is_from": "the Materials Project"}, {"formula": "Sc2Zn", "space_group": "Pnma", "share_of_atoms": 0.333, "formation_energy_eV_per_atom": -0.295, "structure_is_from": "OQMD"}, {"formula": "Sc5As3", "space_group": "Pnma", "share_of_atoms": 0.296, "formation_energy_eV_per_atom": -1.244, "structure_is_from": "the Materials Project"}], "energy_above_that_mixture_meV_per_atom": 30}, "structure": {"cell": {"a": 7.332, "c": 3.978}, "sites": [["Sc", "3f", 0.4136, 0, 0], ["Sc", "3g", 0.7488, 0, 0.5], ["Zn", "1a", 0, 0, 0], ["As", "2d", "1/3", "2/3", 0.5]], "relaxed_in": "r²SCAN", "before_relaxation": {"source": "a calculated one from the Alexandria database", "space_group": "P-62m", "cell": {"a": 7.462, "c": 3.837}, "sites": [["Sc", "3f", 0.4002, 0, 0], ["Sc", "3g", 0.7349, 0, 0.5], ["Zn", "1a", 0, 0, 0], ["As", "2d", "1/3", "2/3", 0.5]]}}, "notes_on_the_results": {"notes": ["Through its 4 As, Sc1 shares edges with 8 Sc, and corners with 16 Sc (Sc–As–Sc 70 to 138°). Through its 2 As, Sc2 shares edges with 2 Sc, and corners with 12 Sc (Sc–As–Sc 70 to 138°). That count leaves out Zn."]}, "run_times": {"relaxation_and_ground_state": ["The learned potential PET-MAD, first guess at the structure, which DFT may not use (9 atoms): 12 s on 4 vCPUs (AMD EPYC).", "r²SCAN single point, 9 runs (9 atoms): from 12 s (225 k-points, light settings) to 1.9 min (225 k-points, spin-polarised, light settings) on 4 vCPUs (AMD EPYC), summing to 6.9 min.", "r²SCAN single point, 8 runs (18 atoms, spin-polarised): from 18 s (5×5×5 k-mesh, light settings) to 66 s (240 k-points) on 16 vCPUs (AMD EPYC), summing to 4.7 min.", "r²SCAN relaxation, 4 runs (spin-polarised): from 17 s (9 atoms, 250 k-points, 5 steps) to 80 s (18 atoms, 112 k-points, 9 steps) on 16 vCPUs (AMD EPYC), summing to 3.3 min.", "r²SCAN single point with band energies (9 atoms, 637 k-points, bands at 128 k-points, spin-polarised): 36 s on 16 vCPUs (AMD EPYC).", "Together these used 2.8 vCPU-hours."]}}